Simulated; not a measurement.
{"formula": "Cs2YbF5", "space_group": "C2/m", "property": "magnetic ground state among collinear orders", "method": {"name": "r²SCAN", "program": "dft", "known_error": "On compounds of Ce, Yb and the actinides in our tests, it told rightly whether a magnet has a net moment or is an antiferromagnet in 29 of 41, and gave moments to 30 of 43 that have no magnetic order. Its competing phases and elements may have used any of our builds. Put on one zero, their energies agreed within 0.13 meV per atom in nine of ten, but about one magnetic run in fifty ended in another state."}, "notes": ["The moments are spins alone, and a site's is that within a sphere whose radius is about 0.4 of its atom's shortest bond.", "The values with spin–orbit coupling rest on a further run, with no atom moved and the spins started along c. All the others leave it out.", "r²SCAN binds trivalent Yb too weakly, by about 0.6 eV for each Yb atom beyond its usual error, and divalent YbCl₂ by 0.4, in our tests against measurement. It also puts Yb's filled 4f levels too high, which narrows the gap of a compound of divalent Yb or closes it.", "Beside the open 4f shell of trivalent Ce, Eu or Yb, the gap in r²SCAN usually opens at the 4f levels, and was 4 to 8 times too narrow in our tests on five oxides.", "With spin–orbit coupling a gap in r²SCAN is usually too narrow, so it needn't be nearer the real one than the gap without."], "caution": "Some of these results are doubtful; see the notes after them.", "structure": {"cell": {"a": 14.819, "b": 6.385, "c": 8.15, "beta": 120.06}, "sites": [["Cs", "4i", 0.0211, 0, 0.7553], ["Cs", "4i", 0.3312, 0, 0.7216], ["Yb", "4i", 0.3155, 0, 0.2176], ["F", "4e", 0.25, 0.25, 0], ["F", "4i", 0.1666, 0, 0.2001], ["F", "4i", 0.4399, 0, 0.1599], ["F", "8j", 0.1328, 0.2591, 0.5797]], "relaxed_in": "r²SCAN", "starting_structure": "a guess, made by putting other elements into another crystal's structure, and relaxing or resizing it with learned potentials"}, "values": {"magnetic_order": "ferromagnetic", "kind_of_order_is_decided_in_this_method": false, "net_moment_μB_per_formula_unit": 1.0, "magnetisation_T": 0.07, "site_moments_μB": {"Yb": 0.96}, "with_spin_orbit": {"sizes_of_spin_moments_μB": {"Yb": 0.88}, "net_spin_moment_μB_per_formula_unit": 0.92}, "without_it_on_the_same_k_points": {"sizes_of_spin_moments_μB": {"Yb": 0.96}, "net_spin_moment_μB_per_formula_unit": 1.0}, "list_of_orders": [{"order": "spins opposed in none of the Yb–Yb pairs at 4.43 Å, all at 5.09 Å and none at 6.64 Å", "energy_meV_per_magnetic_atom": 0.0}, {"order": "spins opposed in none of the Yb–Yb pairs at 4.43 Å, all at 5.09 Å and all at 6.64 Å", "energy_meV_per_magnetic_atom": 0.0}, {"order": "parallel spins", "energy_meV_per_magnetic_atom": 0}, {"order": "spins opposed in none of the Yb–Yb pairs at 4.43 Å, none at 5.09 Å and all at 6.64 Å", "energy_meV_per_magnetic_atom": 0.0}, {"order": "spins opposed in all of the Yb–Yb pairs at 4.43 Å, none at 5.09 Å and all at 6.64 Å", "energy_meV_per_magnetic_atom": 0.1}]}, "ground_state": {"method": "r²SCAN", "program": "dft", "energy_above_hull_meV_per_atom": 0}, "notes_on_the_results": {"notes": ["By their coarse meshes of k-points, the list's energies can be several meV off.", "The lowest orders that were compared lie within 1 meV per magnetic atom of each other, so in this method the crystal would order only below about 10 K, if at all, unless other pairs of spins couple more strongly.", "The magnetic order is undecided, since the lowest states are too close to rank with confidence. One of them has opposed spins and no net moment, and the values are for another. The pairs that F bridges at over 140° are Yb–F–Yb at 4.43 Å (180°).", "This is the lowest state found from 11 collinear starts. The list's distances and energies, per Yb, are from rougher runs with fewer k-points, on the structure relaxed from parallel spins. The gap depends on the order: in r²SCAN and on the same k-points, another state, with opposed spins and no net moment, has a gap that is 0.08 eV wider. The list leaves out further states, from 0.0 up."]}}